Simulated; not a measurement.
{"formula": "Ti3C2O", "space_group": "C2/m", "property": "optical response and colour of a metal", "method": {"name": "r²SCAN", "program": "dft", "known_error": "In our tests on 21 metals, its reflectance near 633 nm missed the measured one by 4 percentage points in the median, but by 19 to 28 in copper, TiN and AuAl₂, and in an earlier test by 38 in VN."}, "notes": ["The spectrum is that of independent particles, without local fields or spin–orbit coupling. The free electrons' damping isn't calculated, but taken as 0.1 eV. The transitions between bands are smeared by 0.1 eV, and their lifetimes, which would smooth peaks and dips, are left out.", "A reflectance is a flat surface's at normal incidence, and the colour is that of its mirror reflection in daylight. They and ε are means over polarisations. The film is free-standing and has that mean ε, and the sunlight is AM1.5G. The sphere is far smaller than the wavelength, and a value for a range is a mean over photon energy. The dip is the lowest clear local minimum from 390 to 750 nm, and its place is only rough.", "The lowest plasmon is taken as the first energy at which ε₁ rises through zero with an ε₂ under 2, or under 5 if that zero is sharp. The strongest peak of energy loss can lie far higher. Over 8 eV ε₁ often grazes zero, so the plasmon can be many eV wide, and another zero could have counted. Its energy hasn't been tested against measurement."], "values": {"unscreened_plasma_energy_of_free_electrons_eV": 4.62, "least_unscreened_plasma_energy_over_polarisations_eV": 4.1, "polarisation_of_plasmon_and_onset": "in the direction in which the crystal conducts best", "lowest_plasmon_eV": 11.5, "interband_onset_eV": null, "reflectance_percent": {"450 nm": 34, "550 nm": 27, "633 nm": 33, "650 nm": 37}, "permittivity_at_633_nm": {"ε1": 0.17, "ε2": 6.0}, "dip_in_reflectance": {"wavelength_nm": 560, "reflectance_percent": 27}, "interband_ε2": {"0.5 eV": 51, "0.75 eV": 32, "1 eV": 26, "1.25 eV": 16, "1.5 eV": 9.3, "2 eV": 5.7, "3 eV": 10, "5 eV": 9.8}, "colour_CIELAB": {"L*": 60, "a*": 6, "b*": -7, "C*": 10}, "sunlight_absorbed_by_an_opaque_piece_percent": 47, "daylight_through_a_10_nm_film_percent": 54, "width_of_hyperbolic_range_eV": 0.0, "absorption_of_a_small_sphere_in_water_um2_per_um3": {"400 to 700 nm": 18, "700 to 1350 nm": 10}, "mean_interband_ε2_from_800_to_2500_nm": 25}, "structure": {"cell": {"a": 5.276, "b": 9.124, "c": 5.299, "beta": 109.52}, "sites": [["Ti", "4i", 0.2639, 0, 0.7561], ["Ti", "8j", 0.2487, 0.3388, 0.764], ["C", "2a", 0, 0, 0], ["C", "2d", 0, 0.5, 0.5], ["C", "4g", 0, 0.3333, 0], ["O", "4h", 0, 0.166, 0.5]], "relaxed_in": "r²SCAN", "starting_structure": "a guess, made by putting other elements into another crystal's structure, and relaxing or resizing it with learned potentials"}, "ground_state": {"method": "r²SCAN", "program": "dft", "energy_above_hull_meV_per_atom": 0, "magnetic_order": "none"}, "notes_on_the_results": {"notes": ["The free electrons' plasma energy is 4.62 eV (4.9 at 44° from a, 4.8 along b and 4.1 at 24° from c). The plasmon is given for light polarised in the direction in which the crystal conducts best. That polarisation's ε₁ first rises through zero at 1.93 eV, but with an ε₂ of 5.9 that is too damped to count as a plasmon. The lowest zero that is sharp, or has little loss, is the plasmon at 11.50 eV.", "Up to 8 eV, the mean ε₂ of the transitions between bands has a local peak of 11 at 4.3 eV. For light polarised in the direction in which the crystal conducts best, the ε₂ of the transitions between bands is already over 1 at 0.3 eV, the lowest energy that is looked at, so no onset is given. A clear window, in which it stays under 1 just above the plasmon, is looked for only where the plasmon lies under 5 eV.", "At 633 nm, by axis, ε is −0.59 + 6.2i at 18° from a, 0.38 + 5.3i along b and 0.73 + 6.5i at 38° from c. Depending on the polarisation, the reflectance runs from 30 to 35%, a contrast of 4 points by the unrounded values.", "Between 0.5 and 5 eV, a small sphere of it in water absorbs with its most prominent peak at 1.81 eV, where its cross-section for each volume is 29 μm² per μm³ and ε is −1.9 + 5.5i for the polarisation that absorbs most. By 5 eV that cross-section has risen further, to 40. The sphere's plasmon needs ε₁ near −3.5 and a small ε₂.", "From 5.57 eV to 5.82 eV, ε₁ is negative for one polarisation and positive for another, and that is the widest of several such stretches. But to count as hyperbolic it has to be larger in size than ε₂ in both, and no such range is 0.05 eV wide. Within that stretch it comes nearest at 5.75 eV, where ε is −0.41 + 9.7i nearly perpendicular to the ab plane and 0.49 + 10i at 6° from a."]}, "run_times": {"this_property": ["r²SCAN single point with independent-particle optics (12 atoms, 8×8×8 k-mesh, 72 empty bands): 8.8 min on 16 vCPUs (AMD EPYC)."]}}